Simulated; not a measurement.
{"formula": "Mn3O2F4", "space_group": "C2", "property": "band gap", "method": {"name": "HSE06, without phonons or spin–orbit coupling", "program": "dft", "known_error": "In our tests HSE06 and r²SCAN disagreed on which magnets are half-metals, as on Co₂MnSi and Co₂FeSi, and we have no test of one spin's gap against measurement."}, "notes": ["HSE06 exaggerates a metal's splitting of the spins, and can make a half-metal of one that really has no such gap, or no moments.", "The calculation keeps the crystal's symmetry, so it could miss a gap that needs orbitals or charges to order, or atoms to pair.", "The remaining notes are on the crystal's structure and ground state.", "r²SCAN+U can choose the wrong magnetic order, or give one to a crystal that really has none."], "caution": "The crystal's structure or ground state is in some doubt; see the notes after the results.", "structure": {"cell": {"a": 9.429, "b": 6.369, "c": 7.71, "beta": 114.12}, "sites": [["Mn", "2a", 0, 0, 0], ["Mn", "2b", 0, 0.0083, 0.5], ["Mn", "4c", 0.1557, 0.5004, 0.1572], ["Mn", "4c", 0.1716, 0.4689, 0.6714], ["O", "2a", 0, 0.3035, 0], ["O", "2a", 0, 0.6966, 0], ["O", "4c", 0.1803, 0.1803, 0.6782], ["F", "4c", 0.0625, 0.4808, 0.3778], ["F", "4c", 0.1016, 0.9883, 0.2993], ["F", "4c", 0.1763, 0.7809, 0.6754], ["F", "4c", 0.2285, 0.9917, 0.0392]], "relaxed_in": "r²SCAN+U (U = 1.7 eV on Mn)", "starting_structure": "a calculated one from the Materials Project"}, "values": {"band_gap_eV": 0.0, "gap_of_one_spin_eV": 5.97, "sizes_of_the_largest_moments_within_atomic_spheres_μB": {"Mn": 4.08}}, "ground_state": {"method": "r²SCAN+U", "program": "dft", "energy_above_hull_meV_per_atom": 49, "band_gap_eV": 0.0, "magnetic_order": "ferromagnetic", "kind_of_order_is_decided_in_this_method": false}, "notes_on_the_results": {"notes": ["The valence and conduction bands overlap, by at least 0.26 eV.", "It is a half-metal in HSE06: the minority spin has a gap of 5.97 eV, with the Fermi level about 3.3 eV above the gap's lower edge.", "In r²SCAN+U it is a half-metal too.", "The remaining notes are on the crystal's structure and ground state.", "Another structure of this formula, one from the Materials Project in space group P4_2/mnm, lies 19 meV per atom below the crystal.", "The crystal comes out as a metal with its U, which suits insulators: a U favours moments, and an order of charges or orbitals that would open a gap can be missed."]}, "run_times": {"this_property": ["HSE06 single point with band energies, 2 runs (18 atoms, 75 k-points, bands at 15 k-points, spin-polarised): 3.5 to 3.8 min each on 16 vCPUs (Intel Xeon).", "PBEsol+U single point, 2 runs (18 atoms, 15 k-points, spin-polarised): 7 to 22 s each on 4 vCPUs.", "PBEsol+U search for the lowest filling of the orbitals (18 atoms, 15 k-points, spin-polarised, light settings): 15 s on 4 vCPUs (AMD EPYC).", "Together these used 2.0 vCPU-hours."]}}